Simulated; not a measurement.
{"formula": "Mn2PS6", "space_group": "P-31m", "property": "Bader charges", "method": {"name": "r²SCAN+rVV10, with Bader's analysis of the density", "program": "our DFT code", "known_error": "In our tests on over 100 crystals, our DFT code's and VASP's mean charges of an element differed by 0.01 e in the median, and by about 0.3 e at most, in perchlorates, where our DFT code's match a calculation with all the electrons."}, "notes": ["A Bader charge is not an oxidation state: in a salt it's usually smaller, and in an alloy it also counts how the atoms share the space.", "Our own script averages the atoms' charges, and gives any maximum of the density on a bond between two like atoms of a non-metal or metalloid to those atoms.", "The remaining notes are on the crystal's structure and ground state.", "Without a U, the gap in r²SCAN+rVV10 of a compound with moments on an open d shell can be several times too narrow.", "r²SCAN+rVV10 can choose the wrong magnetic order, or give one to a crystal that really has none."], "values": {"mean_charges_e": {"Mn": 1.29, "P": 1.06, "S": -0.61}, "mean_basin_volumes_Å3": {"Mn": 8.9, "P": 10.0, "S": 22.4}}, "structure": {"cell": {"a": 5.755, "c": 5.648}, "sites": [["Mn", "2c", "1/3", "2/3", 0], ["P", "1a", 0, 0, 0], ["S", "6k", 0.3266, 0, 0.2267]], "relaxed_in": "r²SCAN+rVV10", "starting_structure": "a calculated one from the Alexandria database"}, "ground_state": {"method": "r²SCAN+rVV10", "program": "our DFT code", "energy_above_hull_meV_per_atom": 34, "magnetic_order": "antiferromagnetic"}, "run_times": {"this_property": ["Our DFT code, r²SCAN+rVV10 single point with Bader charges (18 atoms, 324 k-points, spin-polarised): 24 s on 16 vCPUs (AMD EPYC)."]}}